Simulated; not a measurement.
{"material": "amorphous SiO₂/largely crystalline HfO₂ with an oxide layer of 50% Ra and 50% Yb", "family": "dipole layers between amorphous silica and largely crystalline hafnia", "design": {"dopant": "Yb", "codopant": "Ra", "share": 50}, "added_cations_1e14_per_cm2": {"Ra": 3.63, "Yb": 3.63}, "method": "Learned potentials made this structure. NEP89 quenched the two films, and PET-MAD relaxed them, and then, with every mass set to 25 u, melted the middle of the stack at 5000 K, held it at 3200 K for 4.5 ps, cooled it to 1400 K in 9 ps and then to 100 K, and relaxed it. r²SCAN in VASP at 420 eV (PAW, Γ point, dipole correction) then relaxed it for up to 12 steps, towards 0.12 eV/Å. Atoms tagged 0 stayed where the potentials put them, and those tagged 2 moved as one body. A threshold shift is the vacuum step of a blank, which is the same stack with a layer of HfO₂, less this stack's. The learned potential is poor for open 4f shells, so it melted Lu in place of Yb, and only the DFT relaxation tells the two apart. There Yb is trivalent, with its 4f electrons held in the core, so their levels are left out of the gap. Our DFT code has no PAW file of Eu, Gd or Yb with 4f in the core, so VASP calculated these cells. The undoped ones are our DFT code's.", "check_against_measurements": "This method missed its check: for six elements, differences between mean shifts were 0.32 V off, where 0.25 was allowed and predicting no change gives 0.44. That supports a large change's direction, and not its size. The other quantities are unchecked. No measured shift was compared for Ra. No measured shift was compared for Yb.", "limits": "There is no silicon channel, gate metal or fixed charge, and the layer was put at the interface by hand. The potentials have no explicit long-range electrostatics. PET-MAD's energies favour large dipoles more than r²SCAN's do, so it probably exaggerates differences between layers. The slab's free faces can set its gap. The melt's height is fixed by an assumed volume for each oxide, which the added thickness mostly repeats.", "note": "This is one small glass. Its step scatters from glass to glass by 0.6 to 1.2 V, depending on the layer, so only the mean of many is a prediction. A state's shares are of its weight inside VASP's PAW spheres, and another division would give other shares.", "zero_of_the_shifts": "The blank only adds HfO₂ to HfO₂, which should shift nothing, yet its vacuum step lies 0.26 ± 0.05 V from that of the stack with no layer, for an unknown cause. So the zero of these shifts is unsure by about that much, and those from the blank were mostly more negative than the measured ones.", "threshold_shift_of_all_cells_V": {"mean": -0.791, "standard_error": 0.085, "cells": 128, "mean_from_the_stack_with_no_layer": -0.526}, "r2SCAN": {"vacuum_step_hafnia_less_silica_eV": -0.107, "slab_gap_eV": 4.005, "highest_filled_state_shares": {"O": 0.94, "Si": 0.0, "Hf": 0.06, "Ra": 0.0, "Yb": 0.0}, "lowest_empty_state_shares": {"O": 0.3, "Si": 0.08, "Hf": 0.19, "Ra": 0.06, "Yb": 0.36}, "threshold_shift_V": -1.262, "largest_force_left_eV_per_angstrom": 0.075, "dopants": {"Ra": {"effective_coordination_number": 6.15, "oxygen_bond_angstrom": 2.792, "share_of_its_oxygens_on_Si": 0.2, "share_of_its_oxygens_on_Hf": 0.84}, "Yb": {"effective_coordination_number": 4.55, "oxygen_bond_angstrom": 2.146, "share_of_its_oxygens_on_Si": 0.42, "share_of_its_oxygens_on_Hf": 0.74}}, "Si_O_Si_bridges": 42, "oxygens_on_one_Si": 11, "O_O_bonds": 0}, "structure_from_the_learned_potentials": {"cell_angstrom": [10.5, 10.5, 29.0], "elements": "O O Si O O O O Si Si O O Si O O O Si O O Si Si Si O O Si O O O Si O O Si Si O O O O O Si Si O O O Si Si O O Si O O Si O O O O O O O O O Si O Si Si O O O O Si Si O O Si Hf O O O Hf Hf O O O Hf O Hf O Hf Hf O O Hf Hf O O O O Hf O O O O Hf Hf O Hf Hf O O O O O O O O O Hf Hf Hf Hf O O O O O Hf O O Hf O O O O Hf O O O Hf Hf O O O Hf O O O O Ra Yb O O Ra O Ra Yb O Ra O O Yb Yb O O O", "tags": "100010111010110001101101111100110011101101010001000101011110010100001000112212121111212222222122211212122112112211121222122111111112122211221221111111111111111111", "positions_angstrom": [[9.641, 2.935, 10.087], [0.514, 7.755, 7.824], [7.578, 5.099, 5.862], [5.448, 2.96, 7.216], [9.732, 0.556, 11.097], [6.96, 9.418, 5.645], [8.692, 7.617, 11.674], [8.408, 3.548, 11.012], [2.72, 0.496, 9.309], [1.35, 4.02, 5.278], [2.268, 9.555, 13.015], [0.034, 3.964, 6.262], [1.324, 1.262, 9.686], [5.181, 8.574, 12.274], [3.249, 5.728, 5.508], [6.077, 6.374, 8.116], [7.47, 6.648, 5.288], [9.625, 6.444, 9.358], [10.212, 1.441, 9.762], [3.808, 7.034, 6.272], [5.71, 4.641, 10.362], [7.1, 3.783, 10.131], [5.039, 7.69, 5.443], [8.154, 0.78, 11.621], [3.246, 7.945, 10.502], [8.309, 8.885, 9.455], [7.109, 0.447, 10.486], [8.783, 4.858, 13.652], [6.71, 7.757, 7.549], [0.316, 5.029, 7.454], [6.953, 9.845, 9.275], [3.1, 0.381, 12.593], [4.504, 6.445, 7.646], [2.979, 3.756, 7.349], [8.076, 2.327, 12.073], [3.467, 10.474, 10.794], [8.703, 4.773, 12.0], [4.164, 3.02, 8.173], [9.385, 7.822, 10.213], [9.487, 3.504, 14.171], [4.05, 3.232, 5.025], [1.76, 6.144, 9.511], [5.555, 2.891, 5.61], [8.928, 7.711, 13.308], [9.461, 0.794, 8.456], [3.743, 1.508, 8.582], [9.966, 0.881, 6.926], [5.532, 9.117, 9.672], [0.534, 10.145, 6.614], [2.902, 4.169, 5.758], [2.411, 9.718, 8.353], [6.062, 6.116, 9.69], [6.595, 4.036, 5.098], [5.357, 4.965, 11.868], [0.008, 2.388, 6.65], [0.262, 8.37, 16.488], [9.518, 6.282, 13.885], [10.1, 8.689, 13.733], [1.75, 6.534, 12.191], [0.559, 6.25, 8.464], [9.084, 4.483, 5.696], [4.454, 8.92, 10.868], [1.488, 8.949, 7.268], [4.562, 3.852, 9.51], [8.576, 0.774, 6.116], [6.12, 1.372, 5.435], [6.996, 5.216, 7.397], [7.029, 0.372, 6.371], [1.794, 7.215, 10.788], [2.605, 8.134, 6.382], [6.599, 0.377, 7.995], [6.583, 7.89, 5.924], [6.562, 5.887, 16.224], [4.606, 9.783, 18.601], [6.357, 5.518, 23.967], [1.438, 0.27, 22.161], [1.297, 3.773, 19.88], [2.549, 9.017, 22.443], [2.287, 5.522, 20.426], [9.215, 3.768, 21.962], [3.882, 1.855, 16.609], [8.418, 1.782, 14.679], [1.998, 1.531, 12.792], [3.362, 1.742, 18.492], [3.915, 2.02, 23.931], [6.161, 9.341, 17.175], [10.462, 0.267, 23.548], [3.968, 0.271, 21.967], [9.163, 2.02, 23.922], [2.552, 2.02, 22.452], [7.799, 5.517, 22.439], [9.162, 5.523, 23.918], [6.358, 9.013, 23.967], [2.267, 1.896, 20.363], [1.106, 2.018, 23.975], [5.214, 0.264, 23.552], [3.965, 3.767, 21.968], [2.477, 3.528, 18.317], [7.683, 10.273, 15.59], [6.684, 3.766, 22.16], [7.793, 7.461, 19.149], [5.212, 7.265, 23.545], [1.696, 8.994, 20.237], [5.213, 3.766, 23.553], [7.801, 2.017, 22.445], [7.479, 5.752, 20.146], [8.473, 5.991, 17.118], [1.435, 3.768, 22.162], [9.752, 0.094, 18.449], [0.107, 5.189, 19.04], [9.212, 7.267, 21.956], [6.685, 0.266, 22.158], [5.015, 2.125, 19.463], [7.208, 9.099, 20.17], [6.182, 10.062, 13.99], [10.46, 3.768, 23.55], [9.446, 9.851, 16.654], [2.549, 5.52, 22.445], [1.105, 5.52, 23.969], [9.217, 0.272, 21.96], [7.307, 5.12, 14.324], [3.963, 7.265, 21.961], [6.358, 2.014, 23.971], [6.194, 0.507, 19.928], [5.937, 4.293, 17.116], [6.025, 7.248, 17.808], [0.504, 0.515, 19.9], [10.382, 2.369, 19.802], [7.418, 8.002, 13.879], [8.04, 8.64, 17.422], [6.655, 0.648, 17.946], [10.46, 7.267, 23.542], [9.773, 7.635, 19.119], [1.432, 7.268, 22.15], [3.915, 9.016, 23.917], [7.799, 9.017, 22.437], [10.467, 6.477, 17.221], [1.818, 0.389, 18.277], [6.683, 7.267, 22.15], [1.107, 9.015, 23.967], [0.893, 7.048, 20.05], [9.164, 9.018, 23.913], [3.913, 5.52, 23.923], [0.471, 8.29, 10.549], [4.576, 0.515, 13.13], [4.883, 5.066, 19.63], [5.925, 6.534, 13.12], [10.199, 0.742, 15.035], [5.071, 6.444, 14.988], [1.602, 2.957, 15.458], [7.554, 1.784, 20.394], [2.31, 7.237, 14.447], [2.692, 9.013, 18.343], [5.132, 9.366, 15.504], [8.395, 3.565, 18.779], [6.41, 1.61, 14.5], [8.099, 0.023, 13.012], [5.978, 2.21, 16.511], [0.336, 10.463, 13.078], [0.97, 5.422, 15.979], [1.851, 7.095, 18.306], [8.169, 2.498, 16.41]]}, "structure_after_r2SCAN": {"cell_angstrom": [10.5, 10.5, 29.0], "elements": "O O Si O O O O Si Si O O Si O O O Si O O Si Si Si O O Si O O O Si O O Si Si O O O O O Si Si O O O Si Si O O Si O O Si O O O O O O O O O Si O Si Si O O O O Si Si O O Si Hf O O O Hf Hf O O O Hf O Hf O Hf Hf O O Hf Hf O O O O Hf O O O O Hf Hf O Hf Hf O O O O O O O O O Hf Hf Hf Hf O O O O O Hf O O Hf O O O O Hf O O O Hf Hf O O O Hf O O O O Ra Yb O O Ra O Ra Yb O Ra O O Yb Yb O O O", "tags": "100010111010110001101101111100110011101101010001000101011110010100001000112212121111212222222122211212122112112211121222122111111112122211221221111111111111111111", "positions_angstrom": [[9.657, 2.936, 10.071], [0.514, 7.755, 7.824], [7.578, 5.099, 5.862], [5.448, 2.96, 7.216], [9.716, 0.547, 11.079], [6.96, 9.418, 5.645], [8.652, 7.566, 11.623], [8.393, 3.528, 10.969], [2.715, 0.495, 9.305], [1.35, 4.02, 5.278], [2.216, 9.526, 12.987], [0.034, 3.964, 6.262], [1.32, 1.269, 9.653], [5.164, 8.541, 12.205], [3.249, 5.728, 5.508], [6.077, 6.374, 8.116], [7.47, 6.648, 5.288], [9.608, 6.423, 9.318], [10.215, 1.438, 9.766], [3.808, 7.034, 6.272], [5.729, 4.617, 10.34], [7.115, 3.779, 10.041], [5.039, 7.69, 5.443], [8.128, 0.752, 11.595], [3.215, 7.927, 10.448], [8.302, 8.858, 9.417], [7.085, 0.39, 10.467], [8.694, 4.804, 13.631], [6.71, 7.757, 7.549], [0.316, 5.029, 7.454], [6.934, 9.806, 9.258], [3.054, 0.343, 12.556], [4.504, 6.445, 7.646], [2.979, 3.756, 7.349], [8.012, 2.302, 11.994], [3.438, 10.44, 10.752], [8.676, 4.738, 11.97], [4.164, 3.02, 8.173], [9.371, 7.79, 10.192], [9.368, 3.436, 14.147], [4.05, 3.232, 5.025], [1.752, 6.11, 9.503], [5.555, 2.891, 5.61], [8.866, 7.66, 13.26], [9.461, 0.794, 8.456], [3.743, 1.508, 8.582], [9.966, 0.881, 6.926], [5.496, 9.091, 9.611], [0.534, 10.145, 6.614], [2.902, 4.169, 5.758], [2.411, 9.718, 8.353], [6.057, 6.109, 9.684], [6.595, 4.036, 5.098], [5.397, 4.888, 11.853], [0.008, 2.388, 6.65], [0.117, 8.21, 16.412], [9.431, 6.233, 13.854], [10.041, 8.648, 13.662], [1.784, 6.464, 12.178], [0.559, 6.25, 8.464], [9.084, 4.483, 5.696], [4.422, 8.897, 10.819], [1.488, 8.949, 7.268], [4.559, 3.859, 9.493], [8.576, 0.774, 6.116], [6.12, 1.372, 5.435], [6.996, 5.216, 7.397], [7.029, 0.372, 6.371], [1.79, 7.174, 10.792], [2.605, 8.134, 6.382], [6.599, 0.377, 7.995], [6.583, 7.89, 5.924], [6.406, 5.694, 16.194], [4.48, 9.53, 18.486], [6.085, 5.328, 23.836], [1.166, 0.08, 22.03], [1.095, 3.589, 19.73], [2.277, 8.827, 22.311], [2.066, 5.317, 20.309], [8.942, 3.578, 21.831], [3.723, 1.638, 16.479], [8.331, 1.712, 14.698], [1.942, 1.489, 12.7], [3.141, 1.584, 18.337], [3.642, 1.83, 23.8], [6.03, 9.144, 17.075], [10.19, 0.077, 23.417], [3.696, 0.081, 21.836], [8.891, 1.83, 23.791], [2.28, 1.83, 22.32], [7.527, 5.327, 22.308], [8.89, 5.333, 23.787], [6.086, 8.823, 23.836], [2.08, 1.728, 20.236], [0.834, 1.828, 23.844], [4.941, 0.074, 23.42], [3.693, 3.577, 21.836], [2.262, 3.347, 18.162], [7.603, 10.17, 15.494], [6.412, 3.576, 22.029], [7.628, 7.259, 19.033], [4.94, 7.075, 23.414], [1.563, 8.799, 20.135], [4.94, 3.576, 23.421], [7.528, 1.827, 22.313], [7.264, 5.615, 20.08], [8.28, 5.839, 17.076], [1.163, 3.578, 22.03], [9.612, -0.134, 18.373], [-0.06, 5.019, 18.897], [8.94, 7.077, 21.824], [6.413, 0.076, 22.026], [4.827, 1.902, 19.255], [7.012, 8.892, 20.045], [6.138, 9.994, 13.927], [10.188, 3.578, 23.419], [9.321, 9.693, 16.569], [2.277, 5.33, 22.314], [0.832, 5.33, 23.838], [8.944, 0.082, 21.829], [7.208, 5.071, 14.271], [3.691, 7.075, 21.83], [6.085, 1.824, 23.84], [5.997, 0.295, 19.794], [5.73, 4.111, 17.035], [5.883, 7.064, 17.711], [0.344, 0.352, 19.788], [10.199, 2.178, 19.686], [7.341, 7.955, 13.785], [7.908, 8.471, 17.302], [6.52, 0.425, 17.84], [10.188, 7.077, 23.411], [9.601, 7.437, 19.031], [1.159, 7.078, 22.019], [3.643, 8.826, 23.786], [7.527, 8.827, 22.306], [10.281, 6.307, 17.133], [1.662, 0.196, 18.182], [6.411, 7.077, 22.018], [0.834, 8.825, 23.836], [0.733, 6.862, 19.914], [8.892, 8.828, 23.781], [3.641, 5.33, 23.791], [0.458, 8.236, 10.535], [4.548, 0.459, 13.035], [4.68, 4.858, 19.539], [5.813, 6.5, 13.122], [10.116, 0.672, 15.032], [4.94, 6.309, 14.956], [1.611, 2.974, 15.215], [7.317, 1.574, 20.295], [2.127, 7.261, 14.52], [2.536, 8.828, 18.231], [5.052, 9.257, 15.381], [8.154, 3.442, 18.783], [6.335, 1.517, 14.459], [8.078, -0.008, 12.975], [5.816, 2.022, 16.485], [0.277, 10.452, 13.102], [0.794, 5.321, 15.882], [1.677, 6.931, 18.181], [7.987, 2.4, 16.39]]}, "run_times": ["melt and quench of 2 cells with the learned potential PET-MAD, 64 runs (162 atoms): 2,057 to 6,083 s each on 4 vCPUs (AMD EPYC, Intel Xeon).", "r²SCAN relaxation in VASP, 128 runs (162 atoms): 1,213 to 7,098 s each on 16 vCPUs (AMD EPYC, Intel Xeon).", "HSE06 single point in VASP, 4 runs (162 atoms): 1,849 to 2,240 s each on 16 vCPUs (AMD EPYC, Intel Xeon)."]}